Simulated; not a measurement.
{"formula": "TaCu5Au4", "space_group": "P4/mmm", "property": "Bader charges", "method": {"name": "r²SCAN, with Bader's analysis of the density", "program": "our DFT code", "known_error": "In our tests on over 100 crystals, our DFT code's and VASP's mean charges of an element differed by 0.01 e in the median, and by about 0.3 e at most, in perchlorates, where our DFT code's match a calculation with all the electrons."}, "notes": ["Sites are numbered by element in the order of the structure's list, and are given only where an element's atoms differ by 0.05 e or more.", "A Bader charge is not an oxidation state: in a salt it's usually smaller, and in an alloy it also counts how the atoms share the space.", "Our own script averages the atoms' charges, and gives any maximum of the density on a bond between two like atoms of a non-metal or metalloid to those atoms.", "Electrons between the atoms, as in an electride, count as an atom's unless the density has a maximum there.", "The values leave out spin–orbit coupling."], "structure": {"cell": {"a": 3.166, "c": 14.482}, "sites": [["Ta", "1a", 0, 0, 0], ["Cu", "1d", 0.5, 0.5, 0.5], ["Cu", "2h", 0.5, 0.5, 0.1022], ["Cu", "2h", 0.5, 0.5, 0.3011], ["Au", "2g", 0, 0, 0.1997], ["Au", "2g", 0, 0, 0.4001]], "relaxed_in": "r²SCAN", "starting_structure": "a calculated one from the Alexandria database"}, "values": {"mean_charges_e": {"Ta": 1.07, "Cu": 0.14, "Au": -0.45}, "charges_of_unlike_sites_e": {"Cu1": 0.37, "Cu2": -0.19, "Cu3": 0.37, "Au1": -0.51, "Au2": -0.38}, "mean_basin_volumes_Å3": {"Ta": 15.0, "Cu": 11.4, "Au": 18.3}}, "ground_state": {"method": "r²SCAN", "program": "our DFT code", "energy_above_hull_meV_per_atom": 61, "magnetic_order": "none"}, "run_times": {"this_property": ["Our DFT code, r²SCAN single point with Bader charges (10 atoms, 676 k-points): 93 s on 4 vCPUs (Intel Xeon)."]}}